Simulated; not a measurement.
{"fragment": "Ta(cyclo[CCHCHCHCH])(CO)4", "formula": "TaC9H4O4", "face": "Al₃Ta(110)", "about": "Part of a network of reactions for the thermal atomic layer deposition of Al3Ta on itself. The slab was cut from the crystal at rev-vdW-DF2's lattice (a = 3.846, c = 8.550 Å), and is 8.1 Å thick, with its lowest 57% of atoms held and Al outermost. In rev-vdW-DF2 it had the lowest surface energy of 23 endings of 9 low-index faces that aren't polar, each in its smallest cell, at chemical potentials midway between those of the film's equilibria with its two neighbouring solids. In rev-vdW-DF2's tests of this slab with Cl, CO and an adatom, a finer k-mesh than the energies' moved an energy of adsorption by up to 0.01 eV (0.7%), a wider cell (where the site was the same) by 0.01 eV (0.6%), and more held layers by 0.04 eV (2.3%), where the percentages are of those energies' mean size.", "method": "Plane-wave PAW DFT. rev-vdW-DF2 made the structures and vibrations, from starts that learned potentials proposed, and r²SCAN+rVV10, optB88-vdW and RPBE are single points on those structures. optB88-vdW is close kin to rev-vdW-DF2, so their agreement shows little, and RPBE has no dispersion, so it binds large fragments too weakly. A star marks what is adsorbed. Each fragment is alone in its cell on a clean face, where a film that grows is crowded and rough. Energies are electronic, with no zero-point energy unless they say so. The slab is Al88Ta24, with its lowest 64 atoms held, in a cell of 1.86 nm² by 25 Å, with a dipole correction. Its k-mesh is 2×2 shifted for structures and 3×3 shifted for energies, which are extrapolated from a Gaussian smearing of 0.2 eV. Each energy had a search for lower electronic states. rev-vdW-DF2's also tested for a magnet, and the other methods have spin only where it found one. Free molecules and solids were relaxed in rev-vdW-DF2 too, in cells and meshes of their own, and each method has one cutoff for them and the slab. Atoms count as bonded within 1.22 times the sum of their covalent radii plus 0.1 Å, and hollows of different stacking aren't told apart. Wavenumbers are with the slab held still, so by the reduced mass the stretch of a bond to one of its atoms is too low, by up to about half where that atom is much the lighter.", "search": "The learned potential PET-MAD relaxed 112 starts, which were made by docking it at random sites. It then tried 96 changes to the lowest. Another learned potential relaxed 144 more starts. DFT relaxed 4 of the proposed structures.", "known_errors": ["Against 9 binding energies of H, O and small molecules on Ru, Rh and Ir, derived from measurements, the mean absolute error was 0.33 eV (29% of the mean size) in rev-vdW-DF2, 0.49 (43%) in r²SCAN+rVV10, 0.33 (29%) in optB88-vdW and 0.29 (25%) in RPBE. In rev-vdW-DF2, all of them were too strong. RPBE's error is mostly that of NH₃ and two alkanes, which it binds too weakly or not at all. In rev-vdW-DF2, 7 differences between them of over 0.2 eV (0.61 on average) were 25% off, and 100% had the right sign. So rev-vdW-DF2 missed our pass mark (0.2 eV and 25%, with differences under 50% off and 85% right in sign). Trends between faces are barely tested. No measured case had a halogen, a precursor or a large ligand, or was on Mo or a compound.", "In all 26 whole reactions that were checked against tabulated enthalpies (of metal halides, carbonyls and RuO₄), all four methods put the way from the gaseous precursor to the film too far uphill, by a mean 1.6 to 1.9 eV a molecule (47% to 57% of the mean size). Their spread doesn't show this error, and how it's shared among the steps is unknown.", "A random 75 early fragments were searched again, about three times as hard and from another seed. In rev-vdW-DF2 that found a state over 0.1 eV lower (3% of a mean formation energy) in 6 of them, by at most 0.8 eV. The larger ones among them had had about 50 to 65 starts on PET-MAD, where later ones have 112."], "first_starts_that_became_something_else_on_PET-MAD": {"Ta(cyclo[C(CO)CHCHCHCH])(CO)3*": 40, "Ta(cyclo[CCHCHCHCH])(OCCO)(CO)2*": 10, "Ta(cyclo[C(CO)CHCHCHCH])(OCCO)(CO)*": 6, "Ta(cyclo[CCHCHCHCH])C(CO)3* + O*": 6, "others": 30}, "formation_energy_eV": {"reaction": "Ta(solid) + 9 CH4(g) + 4 H2O(g) → Ta(cyclo[CCHCHCHCH])(CO)4* + 20 H2(g)", "rev-vdW-DF2": 11.81, "r²SCAN+rVV10": 13.57, "optB88-vdW": 11.28, "RPBE": 14.79, "range": "3.51 eV, 27% of their mean size (2.29 eV without RPBE)", "signs": "agree"}, "in_rev-vdW-DF2": {"bonded": "Ta to 4 Al and 1 Ta; C to 1 Al (×2); C to 2 Al; O to 1 Al (×2); C to 2 Al and 1 Ta", "bonds_to_the_slab_Å": {"Ta1–Al(s)": [2.71, 2.77, 2.89, 3.25], "Ta1–Ta(s)": [3.29], "C2–Al(s)": [2.06], "C3–Al(s)": [2.11], "C15–Al(s)": [2.25, 2.54], "O16–Al(s)": [1.97], "C17–Ta(s)": [2.12], "C17–Al(s)": [2.2, 2.27], "O18–Al(s)": [1.81]}, "own_bonds_Å": {"Ta1–C2": 2.4, "C2–C3": 1.5, "C3–C5": 1.43, "C5–C7": 1.39, "C2–C9": 1.42, "C7–C9": 1.41, "Ta1–C11": 2.11, "C11–O12": 1.16, "Ta1–C13": 2.09, "C13–O14": 1.15, "Ta1–C15": 1.98, "C15–O16": 1.25, "Ta1–C17": 2.29, "C17–O18": 1.35}, "bader_charge_e": -3.73, "bader_charges_e": {"Ta1": 1.37, "C2": -0.79, "C3": -0.49, "C5": -0.05, "C7": -0.05, "C9": -0.07, "C11": 0.73, "O12": -1.12, "C13": 0.87, "O14": -1.1, "C15": 0.01, "O16": -1.29, "C17": -0.64, "O18": -1.27}, "work_function_eV": {"clean": 4.01, "with_it": 4.58}, "d_band_centre_of_the_bonded_atoms_when_clean_eV": 0.47, "largest_move_of_a_slab_atom_Å": 0.25, "poses_and_their_eV_above_it_on_the_structures_mesh": [["Ta to 4 Al and 1 Ta; C to 1 Al (×2); C to 2 Al; O to 1 Al (×2); C to 2 Al and 1 Ta", 0.0], ["Ta to 5 Al and 1 Ta; C to 1 Al (×3); C to 2 Al and 1 Ta; O to 1 Al", 0.0], ["Ta to 3 Al and 1 Ta; C to 1 Al (×3); O to 1 Al", 0.28]], "structure_Å": "Ta1 0.00 0.00 1.57; C2 -2.23 -0.78 1.98; C3 -3.31 0.24 2.19; H4 -3.08 1.30 2.31; C5 -4.33 -0.38 2.97; H6 -5.23 0.12 3.34; C7 -3.99 -1.72 3.19; H8 -4.59 -2.45 3.72; C9 -2.73 -1.96 2.60; H10 -2.23 -2.93 2.57; C11 0.60 -1.62 2.78; O12 1.00 -2.43 3.51; C13 -0.47 0.98 3.35; O14 -0.73 1.55 4.31; C15 1.91 0.41 1.89; O16 3.15 0.47 2.06; C17 -1.00 1.94 0.87; O18 -1.25 3.02 1.62; Ta(s) -1.37 1.32 -1.13; Al(s) 0.79 -0.47 -1.17; Al(s) -1.76 -1.43 0.08; Al(s) 0.49 -2.86 0.09; Al(s) 1.15 2.07 0.13; Al(s) -3.89 0.43 0.17; Al(s) 3.26 0.38 0.09; Al(s) -1.30 3.97 0.08"}, "run_times": ["a search for a fragment's poses with the learned potential PET-MAD (130 atoms): 1,629 s on 16 vCPUs (AMD EPYC).", "relaxations with a learned potential, and not DFT (130 atoms): 23 s on one shared H100.", "rev-vdW-DF2 relaxation of a slab, 5 runs (112 to 130 atoms): 74 to 736 s each on 16 vCPUs (AMD EPYC, Intel Xeon).", "rev-vdW-DF2 single point on a slab, with a search for lower electronic states, 4 runs (112 to 130 atoms): 47 to 722 s each on 16 vCPUs (AMD EPYC, Intel Xeon).", "r²SCAN+rVV10 single point on a slab, with a search for lower electronic states, 2 runs (112 to 130 atoms): 154 to 222 s each on 16 vCPUs (AMD EPYC).", "optB88-vdW single point on a slab, with a search for lower electronic states, 2 runs (112 to 130 atoms): 84 to 91 s each on 16 vCPUs (AMD EPYC).", "RPBE single point on a slab, with a search for lower electronic states, 2 runs (112 to 130 atoms): 47 to 82 s each on 16 vCPUs (AMD EPYC).", "rev-vdW-DF2 force constants of an adsorbate by finite differences in the DFT code, 3 runs (130 atoms): 902 to 2,319 s each on 16 vCPUs (AMD EPYC, Intel Xeon)."]}